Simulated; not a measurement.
{"formula": "Zr4As3P", "space_group": "R-3m", "property": "plasma frequency and Fermi velocity", "method": {"name": "r²SCAN", "program": "The DFT code and BoltzTraP2 26.3.1", "known_error": "In our tests on 28 metals, its plasma frequencies missed the measured ones by 13% in the median and were mostly too high, most of all in the magnets Fe and FeSn, at 1.7 and 2.6 times the measured."}, "notes": ["BoltzTraP2 interpolated the bands from 2475 irreducible k-points. The sums over the Fermi surface are at 300 K, without spin–orbit coupling. The plasma frequency is Drude's, unscreened. All electrons are taken to have one mean free path λ, which isn't calculated. Correlations that make electrons heavier are left out."], "caution": "The crystal's structure or ground state is in some doubt; see the notes after the results.", "values": {"plasma_frequency_eV": 4.4, "rms_fermi_velocity_1e5_m_per_s": 5.64, "resistivity_times_mean_free_path_1e-16_ohm_m2": 15.7, "lowest_plasma_frequency_eV": 3.01, "highest_plasma_frequency_eV": 4.96, "resistivity_times_mean_free_path_along_best_axis_1e-16_ohm_m2": 12.7, "resistivity_times_mean_free_path_along_worst_axis_1e-16_ohm_m2": 29.6}, "structure": {"cell": {"a": 3.822, "c": 37.719}, "sites": [["Zr", "6c", 0, 0, 0.1294], ["Zr", "6c", 0, 0, 0.3743], ["As", "3a", 0, 0, 0], ["As", "6c", 0, 0, 0.2488], ["P", "3b", 0, 0, 0.5]], "relaxed_in": "r²SCAN", "starting_structure": "a calculated one from the Alexandria database"}, "ground_state": {"method": "r²SCAN", "program": "dft", "energy_above_hull_meV_per_atom": 75, "magnetic_order": "none"}, "notes_on_the_results": {"notes": ["The plasma frequency is 4.96 eV in the ab plane and 3.01 along c, with a root mean square of 4.40. On their own k-mesh, these sums have 0.46 states per eV and atom at the Fermi level.", "The resistivity times λ is 12.7 × 10⁻¹⁶ Ω m² in the ab plane and 29.6 along c, with a harmonic mean of 15.7.", "The remaining notes are on the crystal's structure and ground state.", "Another structure of this formula, one from OQMD in space group P-3m1, lies 74 meV per atom below the crystal."]}, "run_times": {"this_property": ["r²SCAN single point with band energies (8 atoms, 338 k-points, bands at 49 k-points): 9 s on 4 vCPUs (AMD EPYC).", "r²SCAN single point with band energies, 9 runs (8 atoms, 338 k-points): from 5 s (bands at 160 k-points) to 34 s (bands at 1,237 k-points) on 16 vCPUs, summing to 2.6 min.", "BoltzTraP2, band interpolation and Boltzmann transport, 5 runs (8 atoms, 7 bands): from 5 s (49 irreducible k-points) to 41 s (2,475 irreducible k-points) on 4 vCPUs (AMD EPYC), summing to 67 s.", "Together these used 47 vCPU-minutes."]}}